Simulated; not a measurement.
{"formula": "Sc2CBi", "space_group": "P6_3/mmc", "property": "relaxed structure and formation energy", "method": {"name": "r²SCAN", "program": "our DFT code", "known_error": "On compounds other than oxides and halides in our tests, it missed measured formation enthalpies by 0.06 eV per atom and volumes by 1.6% on average. Its competing phases and elements may have used any of our builds. Put on one zero, their energies agreed within 0.13 meV per atom in nine of ten, but about one magnetic run in fifty ended in another state."}, "notes": ["A learned potential took the relaxation's first steps, and DFT finished it. No distortion of lower symmetry was looked for, except any that an order of spins or orbitals brings, so the crystal may be unstable against one.", "The values with spin–orbit coupling rest on a further run, with no atom moved. All the others leave it out. In our tests on six compounds, our DFT code and VASP differed by 0.01 eV per atom on average in the coupling's effect on the formation energy.", "The hull is built from a list of measured and predicted phases of these elements, in the same method. Most of those were relaxed by a learned potential and then loosely by DFT, which in a few left the potential's cell as it was.", "In our tests the cohesive energies of 22 transition metals missed by 0.4 eV per atom on average, and a compound carries its elements' errors in proportion.", "Without spin–orbit coupling, which lowers free atoms of Tl, Pb, Bi and Po, the cohesive energy is too high.", "The states at the Fermi level are averaged over about 0.1 eV.", "The formation energy is relative to hcp Sc (ferromagnetic in r²SCAN, unlike the real metal; the moments lower that metal by about 40 meV per Sc atom), graphite and rhombohedral Bi.", "Our list of phases has no other structure of this formula, so none was compared."], "values": {"formation_energy_eV_per_atom": -0.78, "energy_above_hull_meV_per_atom": 0, "cohesive_energy_eV_per_atom": 5.27, "band_gap_eV": 0.0, "states_at_fermi_level_per_eV_per_atom": 0.28, "unenhanced_sommerfeld_coefficient_mJ_per_K2_per_mol_of_atoms": 0.65, "density_g_per_cm3": 6.86, "volume_Å3_per_atom": 18.81, "magnetic_order": "none", "formation_energy_with_spin_orbit_eV_per_atom": -0.767, "band_gap_with_spin_orbit_eV": 0.0, "states_at_fermi_level_with_spin_orbit_per_eV_per_atom": 0.29, "dimensions_of_bonding": 3, "is_polar": false, "nearest_neighbours_Å": {"Sc–C": 2.32, "Sc–Bi": 3.17}, "neighbours": {"Sc": "3 C at 2.32 Å, 9 Sc (3 at 3.09 and 6 at 3.45 Å) and 3 Bi at 3.17 Å", "C": "6 Sc at 2.32 Å [CSc₆ octahedron, angles 84 to 96°]", "Bi": "6 Sc at 3.17 Å and 6 Bi at 3.45 Å [anticuboctahedron]"}, "lowest_mixture_of_other_formulas": [{"formula": "Sc3C4", "space_group": "P4/mnc", "share_of_atoms": 0.35, "formation_energy_eV_per_atom": -0.554, "structure_is_from": "the Materials Project"}, {"formula": "Sc4CBi2", "space_group": "I4/mmm", "share_of_atoms": 0.35, "formation_energy_eV_per_atom": -0.828, "structure_is_from": "OQMD"}, {"formula": "ScBi", "space_group": "P6_3/mmc", "share_of_atoms": 0.3, "formation_energy_eV_per_atom": -0.85, "structure_is_from": "our own calculations"}], "energy_above_that_mixture_meV_per_atom": -41}, "structure": {"cell": {"a": 3.453, "c": 14.57}, "sites": [["Sc", "4f", "1/3", "2/3", 0.5808], ["C", "2a", 0, 0, 0], ["Bi", "2c", "1/3", "2/3", 0.25]], "relaxed_in": "r²SCAN", "before_relaxation": {"source": "a calculated one, made by putting other elements into a structure from the Materials Project or the Crystallography Open Database and relaxing it with the learned potential PET-OMat", "space_group": "P6_3/mmc", "cell": {"a": 3.46, "c": 14.694}, "sites": [["Sc", "4f", "1/3", "2/3", 0.58], ["C", "2a", 0, 0, 0], ["Bi", "2c", "1/3", "2/3", 0.25]]}}, "notes_on_the_results": {"notes": ["Through its 3 C, Sc shares edges with 3 Sc, and corners with 9 Sc (Sc–C–Sc 96 to 180°). That count leaves out Bi.", "The relaxed crystal is itself among the listed phases, one from OQMD.", "No lower state came from starting with parallel spins."]}, "run_times": {"relaxation_and_ground_state": ["Our DFT code, r²SCAN single point, 5 runs (8 atoms): from 9 s (300 k-points, spin-polarised, light settings) to 12 s (784 k-points) on 4 vCPUs (AMD EPYC), summing to 52 s.", "Our DFT code, r²SCAN relaxation (8 atoms, 363 k-points, 6 steps): 16 s on 4 vCPUs (AMD EPYC).", "Our DFT code, r²SCAN relaxation (8 atoms, 784 k-points, 5 steps): 12 s on 16 vCPUs (AMD EPYC).", "Our DFT code, r²SCAN single point with band energies (8 atoms, 432 k-points, bands at 144 k-points): 17 s on 4 vCPUs (AMD EPYC).", "Our DFT code, r²SCAN single point with density of states (8 atoms, 162 k-points, 1,296-point k-mesh for the density of states): 12 s on 4 vCPUs (AMD EPYC).", "Our DFT code, r²SCAN+SOC single point with density of states (8 atoms, 162 k-points, 1,296-point k-mesh for the density of states): 24 s on 16 vCPUs (Intel Xeon).", "Together these used 16 vCPU-minutes."]}}